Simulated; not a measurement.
{"series": "Core levels after a step on amorphous SiO₂ with 4.1 OH per nm²: a precursor of Si binds at O–H and loses Me as CH₄", "what_changes": "the rest of the precursor", "about": "These values are gathered from the members' own records, and the series may have further members that aren't given here. A pair of members is compared in the methods that have both. The methods disagree on it if two put it in opposite orders, each by more than any stated margin, and it's otherwise too close to tell if one is within that margin. Signs are counted likewise. A percentage is null where the mean size is within the margin. Agreement between methods doesn't show that they're right.", "quantities": [{"quantity": "Si 2p3/2 binding energy from the clean face's vacuum level, in eV", "methods_and_checks": ["Plane-wave PAW DFT in VASP 6.6.1, as the difference of total energies with and without a core hole, corrected on a surface for the hole's periodic images. Each functional takes the same structure, which r²SCAN+rVV10 in our DFT code relaxed, mostly from a learned potential's proposal. Each element's binding energies are tied to one measured line, so the functionals' agreement on their size shows little, and it's their changes between members that test them. The runs have a frozen core, and on our test molecules r²SCAN's 2p shifts of Al, Si, P and S were on average 6 to 7% larger than all-electron PySCF's, by up to 0.6 eV, and some metals' were off by as large a share or more. A small shift whose initial- and final-state parts nearly cancel can be off by a larger one. A member with unlike atoms of an element gives the sort that its note names. Unless the quantity names an element, that atom can be of another element from one member to the next, as the one that binds comes first. Outside metals each face has its own zero, its vacuum level, so a change of binding energy between faces includes that of their potentials, and spectra wouldn't show it as it stands. Members can differ in their site and coverage, and their own records have the known errors."], "members": [{"member": "SiMe₂(NMe₂)₂", "note": "2p3/2 of Si in C5H15N2Si, bonded to 2 N and C, and to O of the surface; its sort is unchecked against measurements", "r²SCAN": 107.05, "HSE06": 107.09, "PBEsol": 106.92}, {"member": "SiMe₃(NC₄H₈)", "note": "2p3/2 of Si in C6H14NSi, bonded to N and 2 C, and to O of the surface; its sort is unchecked against measurements", "r²SCAN": 107.02, "HSE06": 107.06, "PBEsol": 106.93}, {"member": "SiMe₃(NEt₂)", "note": "2p3/2 of Si in C6H16NSi, bonded to N and 2 C, and to O of the surface; its sort is unchecked against measurements", "r²SCAN": 106.96, "HSE06": 106.99, "PBEsol": 106.86}, {"member": "SiMe₃(OEt)", "note": "2p3/2 of Si in C4H11OSi, bonded to O and 2 C, and to O of the surface; its sort is unchecked against measurements", "r²SCAN": 107.28, "HSE06": 107.31, "PBEsol": 107.17}, {"member": "SiMe₃(OMe)", "note": "2p3/2 of Si in C3H9OSi, bonded to O and 2 C, and to O of the surface; its sort is unchecked against measurements", "r²SCAN": 107.37, "HSE06": 107.4, "PBEsol": 107.26}, {"member": "SiMe₃Cl", "note": "2p3/2 of Si in C2H6ClSi, bonded to 2 C and Cl, and to O of the surface; its sort is unchecked against measurements", "r²SCAN": 107.83, "HSE06": 107.88, "PBEsol": 107.7}], "agreement": {"margin": 0.1, "all methods": {"on_each_member's_sign": {"agree": 6, "disagree": 0}, "on_each_pair's_order": {"agree": 11, "disagree": 0, "too_close_to_tell": 4}}, "HSE06 against r²SCAN": {"on_each_member's_sign": {"agree": 6, "disagree": 0}, "on_each_pair's_order": {"agree": 11, "disagree": 0, "too_close_to_tell": 4}, "mean_difference": 0.0367, "mean_absolute_difference_as_percent_of_the_mean_size": 0.0, "mean_absolute_difference_in_changes_between_members_as_percent_of_their_mean_size": 2.5}, "PBEsol against r²SCAN": {"on_each_member's_sign": {"agree": 6, "disagree": 0}, "on_each_pair's_order": {"agree": 11, "disagree": 0, "too_close_to_tell": 4}, "mean_difference": -0.112, "mean_absolute_difference_as_percent_of_the_mean_size": 0.1, "mean_absolute_difference_in_changes_between_members_as_percent_of_their_mean_size": 5.2}}}, {"quantity": "N 1s binding energy from the clean face's vacuum level, in eV", "methods_and_checks": ["Plane-wave PAW DFT in VASP 6.6.1, as the difference of total energies with and without a core hole, corrected on a surface for the hole's periodic images. Each functional takes the same structure, which r²SCAN+rVV10 in our DFT code relaxed, mostly from a learned potential's proposal. Each element's binding energies are tied to one measured line, so the functionals' agreement on their size shows little, and it's their changes between members that test them. The runs have a frozen core, and on our test molecules r²SCAN's 2p shifts of Al, Si, P and S were on average 6 to 7% larger than all-electron PySCF's, by up to 0.6 eV, and some metals' were off by as large a share or more. A small shift whose initial- and final-state parts nearly cancel can be off by a larger one. A member with unlike atoms of an element gives the sort that its note names. Unless the quantity names an element, that atom can be of another element from one member to the next, as the one that binds comes first. Outside metals each face has its own zero, its vacuum level, so a change of binding energy between faces includes that of their potentials, and spectra wouldn't show it as it stands. Members can differ in their site and coverage, and their own records have the known errors."], "members": [{"member": "SiMe₂(NMe₂)₂", "note": "1s of N in C5H15N2Si, bonded to 2 C and Si; the mean of 1 at 403.93 and 1 at 404.41 in r²SCAN; its sort is unchecked against measurements", "r²SCAN": 404.17, "HSE06": 404.21, "PBEsol": 404.29}, {"member": "SiMe₃(NC₄H₈)", "note": "1s of N in C6H14NSi, bonded to 2 C and Si; its sort is unchecked against measurements", "r²SCAN": 404.2, "HSE06": 404.26, "PBEsol": 404.34}, {"member": "SiMe₃(NEt₂)", "note": "1s of N in C6H16NSi, bonded to 2 C and Si; its sort is unchecked against measurements", "r²SCAN": 404.08, "HSE06": 404.15, "PBEsol": 404.22}], "agreement": {"margin": 0.1, "all methods": {"on_each_member's_sign": {"agree": 3, "disagree": 0}, "on_each_pair's_order": {"agree": 1, "disagree": 0, "too_close_to_tell": 2}}, "HSE06 against r²SCAN": {"on_each_member's_sign": {"agree": 3, "disagree": 0}, "on_each_pair's_order": {"agree": 1, "disagree": 0, "too_close_to_tell": 2}, "mean_difference": 0.0567, "mean_absolute_difference_as_percent_of_the_mean_size": 0.0, "mean_absolute_difference_in_changes_between_members_as_percent_of_their_mean_size": null}, "PBEsol against r²SCAN": {"on_each_member's_sign": {"agree": 3, "disagree": 0}, "on_each_pair's_order": {"agree": 1, "disagree": 0, "too_close_to_tell": 2}, "mean_difference": 0.133, "mean_absolute_difference_as_percent_of_the_mean_size": 0.0, "mean_absolute_difference_in_changes_between_members_as_percent_of_their_mean_size": null}}}, {"quantity": "C 1s binding energy from the clean face's vacuum level, in eV", "methods_and_checks": ["Plane-wave PAW DFT in VASP 6.6.1, as the difference of total energies with and without a core hole, corrected on a surface for the hole's periodic images. Each functional takes the same structure, which r²SCAN+rVV10 in our DFT code relaxed, mostly from a learned potential's proposal. Each element's binding energies are tied to one measured line, so the functionals' agreement on their size shows little, and it's their changes between members that test them. The runs have a frozen core, and on our test molecules r²SCAN's 2p shifts of Al, Si, P and S were on average 6 to 7% larger than all-electron PySCF's, by up to 0.6 eV, and some metals' were off by as large a share or more. A small shift whose initial- and final-state parts nearly cancel can be off by a larger one. A member with unlike atoms of an element gives the sort that its note names. Unless the quantity names an element, that atom can be of another element from one member to the next, as the one that binds comes first. Outside metals each face has its own zero, its vacuum level, so a change of binding energy between faces includes that of their potentials, and spectra wouldn't show it as it stands. Members can differ in their site and coverage, and their own records have the known errors."], "members": [{"member": "SiMe₂(NMe₂)₂", "note": "1s of C in C5H15N2Si, bonded to 3 H and N; its sort is unchecked against measurements", "r²SCAN": 290.95, "HSE06": 290.96, "PBEsol": 290.86}, {"member": "SiMe₃(NC₄H₈)", "note": "1s of C in C6H14NSi, bonded to 2 H, N and C; its sort is unchecked against measurements", "r²SCAN": 291.01, "HSE06": 291.06, "PBEsol": 290.98}, {"member": "SiMe₃(NEt₂)", "note": "1s of C in C6H16NSi, bonded to 2 H, N and C; its sort is unchecked against measurements", "r²SCAN": 291.07, "HSE06": 291.11, "PBEsol": 291.03}, {"member": "SiMe₃(OEt)", "note": "1s of C in C4H11OSi, bonded to 2 H, O and C; its sort is unchecked against measurements", "r²SCAN": 292.06, "HSE06": 292.1, "PBEsol": 291.99}, {"member": "SiMe₃(OMe)", "note": "1s of C in C3H9OSi, bonded to 3 H and O; its sort is unchecked against measurements", "r²SCAN": 292.2, "HSE06": 292.23, "PBEsol": 292.09}, {"member": "SiMe₃Cl", "note": "1s of C in C2H6ClSi, bonded to 3 H and Si; its sort is unchecked against measurements", "r²SCAN": 290.16, "HSE06": 290.2, "PBEsol": 290.17}], "agreement": {"margin": 0.1, "all methods": {"on_each_member's_sign": {"agree": 6, "disagree": 0}, "on_each_pair's_order": {"agree": 12, "disagree": 0, "too_close_to_tell": 3}}, "HSE06 against r²SCAN": {"on_each_member's_sign": {"agree": 6, "disagree": 0}, "on_each_pair's_order": {"agree": 13, "disagree": 0, "too_close_to_tell": 2}, "mean_difference": 0.035, "mean_absolute_difference_as_percent_of_the_mean_size": 0.0, "mean_absolute_difference_in_changes_between_members_as_percent_of_their_mean_size": 1.7}, "PBEsol against r²SCAN": {"on_each_member's_sign": {"agree": 6, "disagree": 0}, "on_each_pair's_order": {"agree": 12, "disagree": 0, "too_close_to_tell": 3}, "mean_difference": -0.055, "mean_absolute_difference_as_percent_of_the_mean_size": 0.0, "mean_absolute_difference_in_changes_between_members_as_percent_of_their_mean_size": 6.0}}}, {"quantity": "shift from the substrate's own line, of a surface atom that the species has changed, in eV", "methods_and_checks": ["Plane-wave PAW DFT in VASP 6.6.1, as the difference of total energies with and without a core hole, corrected on a surface for the hole's periodic images. Each functional takes the same structure, which r²SCAN+rVV10 in our DFT code relaxed, mostly from a learned potential's proposal. Each element's binding energies are tied to one measured line, so the functionals' agreement on their size shows little, and it's their changes between members that test them. The runs have a frozen core, and on our test molecules r²SCAN's 2p shifts of Al, Si, P and S were on average 6 to 7% larger than all-electron PySCF's, by up to 0.6 eV, and some metals' were off by as large a share or more. A small shift whose initial- and final-state parts nearly cancel can be off by a larger one. A member with unlike atoms of an element gives the sort that its note names. Unless the quantity names an element, that atom can be of another element from one member to the next, as the one that binds comes first. Outside metals each face has its own zero, its vacuum level, so a change of binding energy between faces includes that of their potentials, and spectra wouldn't show it as it stands. Members can differ in their site and coverage, and their own records have the known errors."], "members": [{"member": "SiMe₂(NMe₂)₂", "note": "1s of surface O bonded to Si, and to Si of the species; its sort is unchecked against measurements", "r²SCAN": -0.45, "HSE06": -0.47, "PBEsol": -0.42}, {"member": "SiMe₃(NC₄H₈)", "note": "1s of surface O bonded to Si, and to Si of the species; its sort is unchecked against measurements", "r²SCAN": -0.39, "HSE06": -0.4, "PBEsol": -0.35}, {"member": "SiMe₃(NEt₂)", "note": "1s of surface O bonded to Si, and to Si of the species; its sort is unchecked against measurements", "r²SCAN": -0.48, "HSE06": -0.5, "PBEsol": -0.44}, {"member": "SiMe₃(OEt)", "note": "1s of surface O bonded to Si, and to Si of the species; its sort is unchecked against measurements", "r²SCAN": -0.43, "HSE06": -0.43, "PBEsol": -0.39}, {"member": "SiMe₃(OMe)", "note": "1s of surface O bonded to Si, and to Si of the species; its sort is unchecked against measurements", "r²SCAN": -0.37, "HSE06": -0.37, "PBEsol": -0.34}, {"member": "SiMe₃Cl", "note": "1s of surface O bonded to Si, and to Si of the species; its sort is unchecked against measurements", "r²SCAN": -0.12, "HSE06": -0.12, "PBEsol": -0.1}], "agreement": {"margin": 0.1, "all methods": {"on_each_member's_sign": {"agree": 5, "disagree": 0, "too_close_to_tell": 1}, "on_each_pair's_order": {"agree": 5, "disagree": 0, "too_close_to_tell": 10}}, "HSE06 against r²SCAN": {"on_each_member's_sign": {"agree": 6, "disagree": 0}, "on_each_pair's_order": {"agree": 6, "disagree": 0, "too_close_to_tell": 9}, "mean_difference": -0.00833, "mean_absolute_difference_as_percent_of_the_mean_size": 2.2, "mean_absolute_difference_in_changes_between_members_as_percent_of_their_mean_size": 8.2}, "PBEsol against r²SCAN": {"on_each_member's_sign": {"agree": 5, "disagree": 0, "too_close_to_tell": 1}, "on_each_pair's_order": {"agree": 5, "disagree": 0, "too_close_to_tell": 10}, "mean_difference": 0.0333, "mean_absolute_difference_as_percent_of_the_mean_size": 8.9, "mean_absolute_difference_in_changes_between_members_as_percent_of_their_mean_size": 6.7}}}, {"quantity": "O 1s binding energy from the clean face's vacuum level, in eV", "methods_and_checks": ["Plane-wave PAW DFT in VASP 6.6.1, as the difference of total energies with and without a core hole, corrected on a surface for the hole's periodic images. Each functional takes the same structure, which r²SCAN+rVV10 in our DFT code relaxed, mostly from a learned potential's proposal. Each element's binding energies are tied to one measured line, so the functionals' agreement on their size shows little, and it's their changes between members that test them. The runs have a frozen core, and on our test molecules r²SCAN's 2p shifts of Al, Si, P and S were on average 6 to 7% larger than all-electron PySCF's, by up to 0.6 eV, and some metals' were off by as large a share or more. A small shift whose initial- and final-state parts nearly cancel can be off by a larger one. A member with unlike atoms of an element gives the sort that its note names. Unless the quantity names an element, that atom can be of another element from one member to the next, as the one that binds comes first. Outside metals each face has its own zero, its vacuum level, so a change of binding energy between faces includes that of their potentials, and spectra wouldn't show it as it stands. Members can differ in their site and coverage, and their own records have the known errors."], "members": [{"member": "SiMe₃(OEt)", "note": "1s of O in C4H11OSi, bonded to C and Si; its sort is unchecked against measurements", "r²SCAN": 537.95, "HSE06": 537.93, "PBEsol": 538.02}, {"member": "SiMe₃(OMe)", "note": "1s of O in C3H9OSi, bonded to C and Si; its sort is unchecked against measurements", "r²SCAN": 538.26, "HSE06": 538.24, "PBEsol": 538.33}], "agreement": {"margin": 0.1, "all methods": {"on_each_member's_sign": {"agree": 2, "disagree": 0}, "on_each_pair's_order": {"agree": 1, "disagree": 0}}, "HSE06 against r²SCAN": {"on_each_member's_sign": {"agree": 2, "disagree": 0}, "on_each_pair's_order": {"agree": 1, "disagree": 0}, "mean_difference": -0.02, "mean_absolute_difference_as_percent_of_the_mean_size": 0.0, "mean_absolute_difference_in_changes_between_members_as_percent_of_their_mean_size": 0.0}, "PBEsol against r²SCAN": {"on_each_member's_sign": {"agree": 2, "disagree": 0}, "on_each_pair's_order": {"agree": 1, "disagree": 0}, "mean_difference": 0.07, "mean_absolute_difference_as_percent_of_the_mean_size": 0.0, "mean_absolute_difference_in_changes_between_members_as_percent_of_their_mean_size": 0.0}}}]}